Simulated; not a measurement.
{"formula": "TeSe2", "space_group": "P2_1/c", "property": "spin–orbit splittings at the band edges", "method": {"name": "r²SCAN with spin–orbit coupling", "program": "dft", "known_error": "In our tests on 11 semiconductors with no atom heavier than tellurium, r²SCAN's split-off energies were typically 5% under the measured ones (in Carrier and Wei, arXiv:cond-mat/0403409), while its gaps are usually too narrow, and its spin splittings have had only one test against measurement (Sakano et al., arXiv:1205.3005)."}, "notes": ["The bands, and so the gap, were made self-consistent with spin–orbit coupling, with no atom moved.", "The crystal has an inversion, which with time reversal keeps every level twofold, so no band's spins are split.", "Coordinates of k are in the reciprocal axes of the conventional cell.", "The remaining notes are on the crystal's structure and ground state.", "Without spin–orbit coupling, a narrow gap in r²SCAN+rVV10 of a compound of Sb, Te, Hg or Tl can be too wide as well as too narrow."], "structure": {"cell": {"a": 8.548, "b": 6.467, "c": 6.736, "beta": 104.9}, "sites": [["Te", "4e", 0.2478, 0.0043, 0.0337], ["Se", "4e", 0.1313, 0.5395, 0.8578], ["Se", "4e", 0.3453, 0.1164, 0.6096]], "relaxed_in": "r²SCAN+rVV10", "starting_structure": "a calculated one from the Open Quantum Materials Database"}, "values": {"r²SCAN_gap_without_the_coupling_eV": 0.91, "r²SCAN_gap_with_the_coupling_eV": 0.87, "valence_top_at": "near k = (0.44, 0, 0.12)", "conduction_bottom_at": "Γ", "valence_spin_splitting_meV": 0, "valence_spin_splitting_coefficient_α_eV_Å": 0, "conduction_spin_splitting_meV": 0, "conduction_spin_splitting_coefficient_α_eV_Å": 0}, "ground_state": {"method": "r²SCAN+rVV10", "program": "dft", "energy_above_hull_meV_per_atom": 53, "magnetic_order": "none"}, "notes_on_the_results": {"notes": ["Without the coupling, neither edge is a threefold level that lies clear of the other bands, so no split-off energy is given.", "The remaining notes are on the crystal's structure and ground state.", "The crystal lies 53 meV per atom above another structure of this formula, one from the Materials Project in space group C2."]}, "run_times": {"this_property": ["r²SCAN single point, 2 runs (12 atoms): 10 s (30 k-points) and 22 s (120 k-points) on 4 vCPUs (Intel Xeon).", "r²SCAN single point with band energies, 2 runs (12 atoms, 72 k-points): 8 s (bands at 45 k-points) and 16 s (bands at 127 k-points) on 16 vCPUs (AMD EPYC).", "r²SCAN single point with band energies (12 atoms, 72 k-points, bands at 25 k-points): 21 s on 4 vCPUs (Intel Xeon).", "r²SCAN+SOC single point with band energies (12 atoms, 48 k-points, with a search for the band edges over many further k-points): 19 s on 16 vCPUs (AMD EPYC).", "Together these used 15 vCPU-minutes."]}}